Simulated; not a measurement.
{"formula": "LuRhF6", "space_group": "Fm-3m", "property": "relaxed structure and formation energy", "method": {"name": "r²SCAN", "program": "dft", "known_error": "On oxides and halides in our tests, it missed measured formation enthalpies by 0.07 eV per atom and volumes by 1% on average. Its competing phases and elements may have used any of our builds. Put on one zero, their energies agreed within 0.13 meV per atom in nine of ten, but about one magnetic run in fifty ended in another state."}, "notes": ["A learned potential took the relaxation's first steps, and DFT finished it. No distortion of lower symmetry was looked for, except any that an order of spins or orbitals brings, so the crystal may be unstable against one.", "The hull is built from a list of measured and predicted phases of these elements, in the same method. Most of those were relaxed by a learned potential and then loosely by DFT, which in a few left the potential's cell as it was.", "In our tests the cohesive energies of 22 transition metals missed by 0.4 eV per atom on average, and a compound carries its elements' errors in proportion.", "The formation energy is relative to hcp Lu (ferromagnetic in r²SCAN, unlike the real metal; the moments lower that metal by about 25 meV per Lu atom), fcc Rh and F₂ molecules.", "Our list of phases has no other structure of this formula, so none was compared.", "In our tests on compounds of Rh, Ir, Pd, Pt or Au with oxygen or a halogen, the gap in r²SCAN was typically 30 to 50% narrower than HSE06's, which may itself be too wide."], "values": {"formation_energy_eV_per_atom": -3.03, "energy_above_hull_meV_per_atom": 72, "cohesive_energy_eV_per_atom": 4.91, "band_gap_eV": 2.48, "gap_is_direct": true, "least_direct_gap_eV": 2.48, "density_g_per_cm3": 4.76, "volume_Å3_per_atom": 17.1, "magnetic_order": "none", "dimensions_of_bonding": 3, "is_polar": false, "nearest_neighbours_Å": {"Rh–F": 1.97, "Lu–F": 2.12}, "neighbours": {"Lu": "6 F at 2.12 Å [LuF₆ octahedron]", "Rh": "6 F at 1.97 Å [RhF₆ octahedron]", "F": "1 Rh at 1.97 Å and 1 Lu at 2.12 Å"}, "lowest_mixture_of_other_formulas": [{"formula": "LuF3", "space_group": "Pnma", "share_of_atoms": 0.5, "formation_energy_eV_per_atom": -4.392, "structure_is_by_analogy": true}, {"formula": "RhF3", "space_group": "R-3c", "share_of_atoms": 0.5, "formation_energy_eV_per_atom": -1.811, "structure_is_from": "the Materials Project"}], "energy_above_that_mixture_meV_per_atom": 72}, "structure": {"cell": {"a": 8.18}, "sites": [["Lu", "4a", 0, 0, 0], ["Rh", "4b", 0.5, 0.5, 0.5], ["F", "24e", 0.259, 0, 0]], "relaxed_in": "r²SCAN", "before_relaxation": {"source": "a calculated one from the Alexandria database", "space_group": "Fm-3m", "cell": {"a": 8.216}, "sites": [["Lu", "4a", 0, 0, 0], ["Rh", "4b", 0.5, 0.5, 0.5], ["F", "24e", 0.2568, 0, 0]]}}, "notes_on_the_results": {"notes": ["Through its 6 F, Lu shares corners with 6 Rh. Through its 6 F, Rh shares corners with 6 Lu.", "No moments survive from a start with parallel spins.", "The band gap is direct, at X. The valence bands are as high at W, to within 0.01 eV. The conduction bands are as low at Γ, to within 0.01 eV."]}, "run_times": {"relaxation_and_ground_state": ["The learned potential PET-MAD, first guess at the structure, which DFT may not use (8 atoms): 9 s on 4 vCPUs (AMD EPYC).", "r²SCAN single point, 2 runs (8 atoms): 9 s (7×7×7 k-mesh) and 11 s (4×4×4 k-mesh, spin-polarised) on 4 vCPUs (Intel Xeon).", "r²SCAN relaxation (8 atoms, 4×4×4 k-mesh, 4 steps): 9 s on 4 vCPUs (Intel Xeon).", "r²SCAN single point with band energies, 4 runs (8 atoms, 4×4×4 k-mesh): from 6 s (bands at 6 k-points) to 12 s (bands at 21 k-points) on 4 vCPUs (Intel Xeon), summing to 37 s.", "Together these used 5.0 vCPU-minutes."]}}